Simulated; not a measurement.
{"formula": "LiAl(SO4)2", "space_group": "C2/m", "property": "Bader charges", "method": {"name": "r²SCAN, with Bader's analysis of the density", "program": "our DFT code", "known_error": "In our tests on over 100 crystals, our DFT code's and VASP's mean charges of an element differed by 0.01 e in the median, and by about 0.3 e at most, in perchlorates, where our DFT code's match a calculation with all the electrons."}, "notes": ["Sites are numbered by element in the order of the structure's list, and are given only where an element's atoms differ by 0.05 e or more.", "A Bader charge is not an oxidation state: in a salt it's usually smaller, and in an alloy it also counts how the atoms share the space.", "Our own script averages the atoms' charges, and gives any maximum of the density on a bond between two like atoms of a non-metal or metalloid to those atoms.", "The remaining notes are on the crystal's structure and ground state.", "The gap in r²SCAN is typically 20 to 30% too narrow, by our tests."], "structure": {"cell": {"a": 7.752, "b": 5.064, "c": 6.596, "beta": 93.52}, "sites": [["Li", "2a", 0, 0, 0], ["Al", "2c", 0, 0, 0.5], ["S", "4i", 0.3418, 0, 0.273], ["O", "4i", 0.2307, 0, 0.447], ["O", "4i", 0.2459, 0, 0.0799], ["O", "8j", 0.0442, 0.2615, 0.7079]], "relaxed_in": "r²SCAN", "starting_structure": "a calculated one, made by putting other elements into a structure from the Materials Project or the Crystallography Open Database and relaxing it with the learned potential PET-OMat"}, "values": {"mean_charges_e": {"Li": 0.93, "Al": 2.63, "S": 4.14, "O": -1.48}, "charges_of_unlike_sites_e": {"O1": -1.5, "O2": -1.43, "O3": -1.49}, "mean_basin_volumes_Å3": {"Li": 3.5, "Al": 3.2, "S": 3.4, "O": 14.4}}, "ground_state": {"method": "r²SCAN", "program": "our DFT code", "energy_above_hull_meV_per_atom": 18, "magnetic_order": "none"}, "run_times": {"this_property": ["Our DFT code, r²SCAN single point with Bader charges (12 atoms, 300 k-points): 26 s on 4 vCPUs (Intel Xeon)."]}}